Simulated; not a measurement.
{"formula": "PbLa2F8", "space_group": "C2/m", "property": "refractive index and optical absorption", "method": {"name": "r²SCAN with spin–orbit coupling, by independent particles, with the shift that would give HSE06's gap without the coupling, and without excitons, local fields or phonons", "program": "dft", "known_error": "In our tests it missed 15 measured gaps of compounds of Tl, Pb or Bi by 0.4 eV on average, mostly too low, and eight refractive indices were 4% too high."}, "notes": ["Each transition is smeared by 0.1 eV, which limits how well an onset is placed.", "r²SCAN misplaces the f levels of La, so the transitions from or to them are unreliable.", "In our tests on five halides of Tl or Pb, HSE06's gap with the coupling was 0.4 to 1.0 eV narrower than the measured one.", "The remaining notes are on the crystal's structure and ground state.", "Without spin–orbit coupling, the gap in r²SCAN of a halide of Tl or Pb is typically about 10% too narrow.", "With spin–orbit coupling a gap in r²SCAN is usually too narrow, so it needn't be nearer the real one than the gap without."], "values": {"refractive_index_at_long_wavelengths": 1.7, "electronic_permittivity": 2.9, "refractive_index_at_589_nm": 1.72, "refractive_index_at_589_nm_by_polarisation": {"at 36° from a": 1.7, "along b": 1.73, "at 13° from c": 1.73}, "birefringence_at_long_wavelengths": 0.032, "birefringence_at_589_nm": 0.032, "abbe_number": 54, "onset_of_direct_absorption_at_1_per_μm_eV": 6.41, "onset_above_band_gap_eV": 0.0, "onset_of_direct_absorption_at_10_per_μm_eV": 6.41, "direct_absorption_at_589_nm_per_μm": 0, "efficiency_of_an_ideal_solar_cell_0.5_μm_thick_by_direct_absorption_percent": 0.0}, "structure": {"cell": {"a": 14.453, "b": 4.025, "c": 5.911, "beta": 112.4}, "sites": [["Pb", "2a", 0, 0, 0], ["La", "4i", 0.3281, 0, 0.3262], ["F", "4i", 0.0995, 0, 0.4555], ["F", "4i", 0.176, 0, 0.9542], ["F", "4i", 0.2927, 0, 0.688], ["F", "4i", 0.4735, 0, 0.229]], "relaxed_in": "r²SCAN", "starting_structure": "a calculated one from the Materials Project"}, "ground_state": {"method": "r²SCAN", "program": "dft", "energy_above_hull_meV_per_atom": 22, "magnetic_order": "none"}, "notes_on_the_results": {"notes": ["Every transition is moved up by 1.02 eV, which without the coupling would make the least direct gap 7.01 eV, as in HSE06. The coupling narrows r²SCAN's least direct gap by 0.60 eV, to 5.39 eV, which the shift makes 6.41 eV. The band gap is taken as 6.41 eV too, since the change in r²SCAN's would leave the one in HSE06 at 6.43 eV, above that direct gap.", "Up to 13 eV, the mean ε₂, smoothed by 0.1 eV, has peaks of 2.5 at 6.8 eV, 3.0 at 8.6 eV and 4.2 at 12.5 eV.", "Without the coupling, by the same functional and shift, absorption would reach 1 per μm at 7.01 eV, which is 0.06 eV above its band gap of 6.95 eV; the index at 589 nm would be 1.71; the Abbe number would be 58.8; a film's efficiency would be 0.0%.", "The remaining notes are on the crystal's structure and ground state.", "The crystal's relaxation began in space group P1 with 11 atoms in the primitive cell, and ended within 0.03 Å of the higher symmetry of space group C2/m."]}, "run_times": {"this_property": ["r²SCAN single point, 2 runs (11 atoms): 15 s (64 k-points) and 28 s (243 k-points) on 4 vCPUs (Intel Xeon).", "HSE06 single point with band energies (11 atoms, 36 k-points, bands at 4 k-points): 8 s on 16 vCPUs (AMD EPYC).", "r²SCAN+SOC single point with band energies (11 atoms, 64 k-points, with a search for the band edges over many further k-points): 9 s on 16 vCPUs (AMD EPYC).", "r²SCAN+SOC single point with independent-particle optics (11 atoms, 135 k-points, 3,645-point k-mesh for the optics, 214 bands): 14 min on 16 vCPUs (Intel Xeon).", "r²SCAN single point with independent-particle optics (11 atoms, 135 k-points, 3,645-point k-mesh for the optics, 107 bands): 47 s on 16 vCPUs (AMD EPYC).", "r²SCAN single point with independent-particle optics (11 atoms, 135 k-points, 107 bands, k·p interpolation between the k-points): 66 s on 4 vCPUs (Intel Xeon).", "Together these used 4.2 vCPU-hours."]}}